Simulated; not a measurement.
{"material": "amorphous Sb₄₉Ge₁₉S₃₂", "nominal_atomic_percent": {"Ge": 19.0, "S": 32.0, "Sb": 49.0}, "how_its_cells_were_made": "A learned potential (a NEP) cooled 6 melts of about 100 atoms (starting temperature 1200 K) at 0.7 K/ps, under 0.3 GPa, and another, PET-MAD, annealed them. VASP, in r²SCAN+rVV10 without spin, then relaxed each glass's atoms and volume at 0 K. The melts were cooled under a load, which was chosen to bring six trial glasses near their measured densities. So fast a quench leaves more disorder than a real glass has, and the composition may really crystallise or unmix.", "cell": "Number 6 of 6. One cell's values scatter about the glass's.", "atoms_in_the_cell": {"Ge": 19, "S": 33, "Sb": 50}, "structure": {"method": "A learned potential's quench, last relaxed in r²SCAN+rVV10 by our DFT code.", "cubic_cell_side_angstrom": 14.161, "positions_angstrom": {"Ge": [[5.65, 2.22, 2.62], [9.63, 10.47, 10.45], [12.98, 3.96, 11.36], [5.93, 1.16, 5.93], [6.04, 3.61, 13.7], [5.08, 4.68, 6.63], [4.31, 0.57, 1.39], [7.2, 12.35, 4.49], [5.21, 1.67, 12.32], [9.62, 9.71, 5.09], [9.1, 0.66, 6.65], [7.71, 4.66, 8.95], [11.83, 1.84, 6.5], [7.08, 10.6, 1.5], [7.82, 7.79, 7.31], [10.7, 9.25, 13.89], [7.52, 11.18, 7.88], [8.49, 2.82, 11.66], [7.86, 8.6, 10.52]], "S": [[9.37, 3.36, 9.68], [7.28, 2.81, 1.22], [10.38, 7.55, 12.42], [7.22, 1.01, 7.75], [7.64, 4.69, 12.55], [12.51, 3.58, 7.68], [4.18, 2.42, 6.3], [6.37, 9.36, 9.01], [7.15, 1.94, 4.25], [8.17, 6.94, 1.58], [9.15, 12.95, 5.42], [3.63, 12.92, 2.5], [0.27, 3.61, 13.14], [10.97, 11.54, 2.09], [10.1, 2.04, 12.96], [5.35, 13.21, 5.43], [4.67, 5.19, 0.35], [5.65, 4.17, 9.67], [10.93, 0.83, 2.66], [8.75, 6.69, 9.42], [8.4, 12.2, 9.78], [5.2, 13.98, 13.65], [13.38, 1.12, 5.14], [9.39, 9.61, 7.53], [7.11, 1.14, 11.23], [7.2, 12.74, 2.31], [7.45, 4.62, 6.76], [2.77, 2.08, 0.8], [9.9, 2.47, 5.59], [9.56, 11.04, 12.8], [7.25, 10.14, 4.75], [9.39, 7.31, 5.27], [10.9, 0.3, 7.91]], "Sb": [[4.99, 8.2, 5.92], [5.32, 5.95, 4.18], [4.02, 11.24, 7.71], [4.78, 9.13, 1.58], [9.31, 9.12, 2.07], [7.05, 11.11, 13.05], [3.21, 11.06, 0.11], [3.11, 6.86, 7.75], [13.38, 1.41, 10.23], [12.82, 6.19, 5.92], [1.62, 7.6, 3.98], [0.82, 6.05, 1.64], [3.58, 4.02, 2.29], [8.24, 5.71, 3.7], [0.27, 13.23, 2.14], [1.28, 0.6, 12.05], [2.14, 14.1, 4.13], [13.07, 2.32, 0.7], [3.4, 1.53, 10.31], [3.42, 9.85, 4.01], [11.23, 13.89, 11.15], [4.79, 6.45, 10.17], [0.61, 5.32, 9.71], [4.02, 9.44, 11.81], [0.7, 10.38, 1.7], [12.41, 11.61, 7.51], [13.96, 8.18, 11.88], [13.17, 10.43, 13.48], [12.7, 13.75, 13.6], [11.61, 4.58, 3.54], [1.76, 11.89, 6.01], [6.57, 8.26, 12.86], [2.78, 5.17, 11.7], [4.09, 12.79, 10.2], [12.28, 6.98, 2.09], [0.05, 9.32, 7.28], [13.19, 8.69, 4.42], [2.29, 7.6, 13.16], [1.3, 12.21, 10.53], [12.82, 7.26, 8.75], [12.26, 11.25, 10.32], [12.13, 13.16, 3.87], [1.41, 5.07, 5.69], [0.79, 3.13, 7.81], [0.24, 3.69, 3.29], [0.42, 13.45, 8.06], [10.66, 3.9, 0.49], [2.28, 9.38, 9.16], [12.23, 5.98, 13.15], [10.17, 13.5, 0.83]]}}, "density": {"method": "The volume that VASP's r²SCAN+rVV10 gave after the learned potential's quench.", "known_error": "It was about 4% under the measured density in 32 chalcogenide glasses and films.", "g_per_cm3": 4.99}, "thermal_conductivity": {"method": "Calculated by the harmonic theory of Allen and Feldman, in r²SCAN+rVV10 without spin, by our plane-wave PAW DFT code. That relaxed the cell's atoms again at its volume, to 0.003 eV/Å, and found its force constants by perturbation theory, at 300 eV and Γ. They were interpolated to 4×4×4 wavevectors. The long-ranged forces of the Born charges are left out in this cell, where the filled and empty levels at that k-point, which may be a defect's, lie within 0.5 eV, and the levels there are smeared by 0.05 eV. A mode's diffusivity sums its couplings to the others by the heat flux, and we gave that sum's delta function a Gaussian's standard deviation of 0.43 meV, which is four spacings of the lower half of the modes. The modes have Bose–Einstein statistics, and the structure is frozen at every temperature. Anharmonicity, the long free paths of sound waves, any electrons' heat and a film's interfaces are left out.", "known_error": "It usually reads low, and it failed its check on changes. For about 35 chalcogenide glasses and films at room temperature, it gave a median of about 0.75 of the measured value, and 0.6 to 1.15 for eight in ten. Most bulk selenides read about 0.7, as did Ge₂Sb₂Te₅, the best-measured film, while one laboratory's films and two Te-rich glasses mostly read high. It followed the changes among bulk Ge–Ga–Se glasses, but among like tellurides it did worse than assuming none. Other temperatures are unchecked, and many such glasses soften or crystallise below 600 K.", "at_300_k_w_per_m_k": 0.17, "along_x_y_and_z_at_300_k_w_per_m_k": [0.14, 0.164, 0.206], "by_temperature_w_per_m_k": {"100 K": 0.153, "150 K": 0.162, "200 K": 0.167, "250 K": 0.169, "300 K": 0.17, "400 K": 0.171, "500 K": 0.172, "600 K": 0.172}}, "run_times": ["r²SCAN+rVV10 relaxation, perturbation theory and Allen–Feldman sums in our DFT code (102 atoms): 495 s on 16 vCPUs (AMD EPYC)."]}